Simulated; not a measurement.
{"formula": "Tl3WBr2Cl6", "space_group": "P-1", "property": "refractive index and optical absorption", "method": {"name": "r²SCAN+U+rVV10 by independent particles, moved to HSE06's gap, without excitons, local fields, phonons or spin–orbit coupling", "program": "dft", "known_error": "We have no test on magnets, and in our tests on 54 other crystals with direct gaps over 1.2 eV, it missed the refractive index measured below the gap by 3% on average."}, "notes": ["In a magnet one shift for all transitions is crude, and those within an ion's own shell, which colour many such crystals, are missing. With Tl, spin–orbit coupling could lower the edge by anything from almost nothing to about 1.2 eV, and no value from this spectrum is corrected for that. If p, d or f levels of Tl and W form a band edge, spin–orbit coupling mixes them, which can brighten a weak or forbidden transition, though not one that parity forbids, and can shrink the spread between polarisations.", "Spin–orbit coupling, which is left out, may change the gap and this spectrum.", "The onsets share the error of HSE06's gap. In our one test on a magnet of a 4d or 5d metal HSE06's gap was about 2 eV wider than the measured one, and in 44 magnetic insulators of 3d metals it missed by 0.7 eV on average.", "Coordinates of k are in the reciprocal axes of the conventional cell.", "The remaining notes are on the crystal's structure and ground state.", "The magnetic orders were compared without spin–orbit coupling, which is strong on W, and can change which is lowest.", "r²SCAN+U+rVV10 can choose the wrong magnetic order, or give one to a crystal that really has none.", "A U can give moments to a compound with one d electron that really has none, as it does the metal SrVO₃, and VO₂, whose ions really pair.", "With a U, an order of the d orbitals can distort a crystal far more than it really does."], "caution": "The crystal's structure or ground state is in some doubt; see the notes after the results.", "structure": {"cell": {"a": 5.484, "b": 8.313, "c": 8.696, "alpha": 68.1, "beta": 81.32, "gamma": 78.93}, "sites": [["Tl", "1a", 0, 0, 0], ["Tl", "1c", 0, 0.5, 0], ["Tl", "1f", 0.5, 0, 0.5], ["W", "1g", 0, 0.5, 0.5], ["Br", "2i", 0.4376, 0.1794, 0.1114], ["Cl", "2i", 0.1284, 0.7115, 0.5815], ["Cl", "2i", 0.2664, 0.2717, 0.6782], ["Cl", "2i", 0.3019, 0.5374, 0.2816]], "relaxed_in": "r²SCAN+U+rVV10 (U = 3 eV on W)", "starting_structure": "a calculated one from the Alexandria database"}, "values": {"refractive_index_at_long_wavelengths": 2.34, "electronic_permittivity": 5.47, "refractive_index_at_589_nm": 2.23, "refractive_index_at_589_nm_by_polarisation": {"perpendicular to the bc plane": 2.05, "at 3° from b": 2.23, "nearly perpendicular to the ab plane": 2.41}, "birefringence_at_long_wavelengths": 0.176, "birefringence_at_589_nm": 0.359, "abbe_number": null, "onset_of_direct_absorption_at_1_per_μm_eV": 1.1, "onset_above_band_gap_eV": 0.22, "onset_of_direct_absorption_at_10_per_μm_eV": 2.1, "direct_absorption_at_589_nm_per_μm": 10, "efficiency_of_an_ideal_solar_cell_0.5_μm_thick_by_direct_absorption_percent": 24.9}, "ground_state": {"method": "r²SCAN+U+rVV10", "program": "dft", "energy_above_hull_meV_per_atom": 111, "magnetic_order": "ferromagnetic", "kind_of_order_is_decided_in_this_method": false}, "notes_on_the_results": {"notes": ["Every transition is moved up by 0.43 eV, which makes the least direct gap 0.88 eV, as in HSE06. That is also its band gap.", "The transition across r²SCAN+U+rVV10's least direct gap, at the zone-boundary point k = (0.5, 0, 0.5), is weak: its Kane energy 2|p|²/m is 0.07 eV, as a mean over polarisations. The first transition at that point whose mean Kane energy is 1 eV or more lies 2.83 eV higher.", "Some polarisation reaches 1 per μm at 0.97 eV, and at 1.13 eV all of them do, a spread of 0.16 eV. The first polarisation lies at 35° from c and the last at 12° from a, 73° apart.", "Up to 8 eV, the mean ε₂, smoothed by 0.1 eV, has peaks of 2.2 at 1.4 eV, 2.0 at 2.0 eV and 5.7 at 6.7 eV.", "Light of 589 nm lies above the direct gap, so the index there is the real part of a complex one, which we haven't tested and which can change fast with the wavelength. The mean index doesn't rise from 656 nm to 486, where it is 2.38 and 2.21, so it has no Abbe number.", "Sunlight (AM1.5G) offers 52.1 mA/cm² above the band gap of 0.88 eV, of which a film 500 nm thick on a mirror, with no reflection at its front, absorbs 46.2. With only the radiative loss of a perfect absorber with that gap, a film's efficiency would be 24.9%.", "The remaining notes are on the crystal's structure and ground state.", "The crystal's relaxation began in space group C2/m with 12 atoms in the primitive cell, and didn't keep that symmetry.", "The magnetic order is undecided, since the lowest states are too close to rank with confidence.", "The gap depends on the order: in r²SCAN+U+rVV10 and on the same k-points, another state, with opposed spins and no net moment, has a gap that is 0.10 eV wider.", "The gap in r²SCAN+U+rVV10 may be too narrow, but a U on Mo or W can also open a gap in a crystal that is really a metal."]}, "run_times": {"this_property": ["HSE06 single point with band energies, 2 runs (12 atoms, 24 k-points, bands at 5 k-points, spin-polarised): 31 to 79 s each on 16 vCPUs.", "PBEsol+U single point, 2 runs (12 atoms, 8 k-points, spin-polarised): 16 s each on 4 vCPUs (Intel Xeon).", "PBEsol+U search for the lowest filling of the orbitals (12 atoms, 8 k-points, spin-polarised, light settings): 3.0 min on 4 vCPUs (Intel Xeon).", "r²SCAN+U+rVV10 single point with independent-particle optics (12 atoms, 112 k-points, 124 bands, k·p interpolation between the k-points, spin-polarised): 34 s on 16 vCPUs (AMD EPYC).", "r²SCAN+U+rVV10 single point with independent-particle optics (12 atoms, 112 k-points, 1 k-point for the optics, 21 empty bands, spin-polarised): 1.7 min on 16 vCPUs (Intel Xeon).", "Together these used 80 vCPU-minutes."]}}